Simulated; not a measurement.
{"material": "amorphous Si₆₉H₂₀N₁₁ at 2.355 g/cm³", "family": "covalent amorphous films", "design": {"base": "Si", "second": "N", "second_percent": 11, "third": "H", "third_percent": 20, "fourth": null, "fourth_percent": 0, "packing": 101}, "nominal_atomic_percent": {"H": 20.0, "N": 11.0, "Si": 69.0}, "method": "One cell of this glass, which learned potentials quenched from the melt and DFT then relaxed. One cell's values scatter about the glass's. Springs hindered gas molecules from forming while it was hot, and where there is Si they also hinder any O from bonding to C or H. The density is an input. So fast a quench leaves far more dangling bonds than a real film has, and the composition may really crystallise or unmix. VASP then calculated the cells in r²SCAN+rVV10 at one k-point, without spin. A cell counts as relaxed if no force is over 0.15 eV/Å. A learned potential proposes how the ions follow a strain or a field, and directions in which it slides are pinned. That can leave one cell's modulus a fifth too high. The moduli are Voigt's averages, an upper bound. Neighbours are counted within 0.4 Å of the sum of their covalent radii but not across four-membered rings, and their means are over the atoms other than hydrogen. The mean bond length averages each kind of bond's median, and leaves out bonds to hydrogen. The formation energy is from the elements' crystals and molecules, whose runs had their own cutoff and k-meshes, with no correction. The electrons' responses are plain r²SCAN's. The spectrum is of independent electrons on a finer mesh, with the empty bands raised by HSE06's shift. The index is at 633 nm, from ε∞ in a finite field, with that spectrum's dispersion. A defect's absorption can pull a cell's index below √ε∞.", "check_against_measurements": {"summary": "Against measurements on deposited films, at their measured densities, this method's mean error, and its root-mean-square error in a change, were: Young's modulus 15% high and 31% (9 cases, and 4 with no value); index 31% high and 76% (10 cases, and 7 with no value); dielectric constant κ 4% low and 23% (13 cases, and 1 with no value). Over amorphous materials of all sorts, they were 1% high and 2% for 50 bond lengths, and 1% high and 13% for 53 coordination numbers. The index did no better than predicting no change. No formation energy or thermal conductivity was compared.", "properties": {"Young's modulus": {"bar": "missed, with an error in a change of 31%, against a bar of 22% and 143% for predicting no change", "least_change_taken_as_resolved": "37%"}, "dielectric constant κ": {"bar": "missed, with an error in a change of 23%, against a bar of 15% and 40% for predicting no change", "least_change_taken_as_resolved": "27%"}, "mean bond length": {"bar": "missed, with an error in a change of 2.7% among films, against a bar of 2% and 22% for predicting no change", "least_change_taken_as_resolved": "4%"}, "mean coordination number": {"bar": "missed, with an error in a change of 13% (15% among films), against a bar of 10% and 69% for predicting no change", "least_change_taken_as_resolved": "17%"}}, "failed": {"refractive index": "an error in a change of 76%, against a bar of 3.5% and 18% for predicting no change"}}, "atoms_in_the_cell": {"H": 23, "N": 13, "Si": 80}, "density_g_per_cm3": 2.355, "youngs_modulus_gpa": 105.732, "mean_coordination": 3.849, "mean_bond_length_angstrom": 2.202, "formation_energy_ev_per_atom": 0.03, "pressure_gpa": 3.772, "bulk_modulus_gpa": 76.845, "shear_modulus_gpa": 41.605, "failures": [], "structure_from_the_learned_potential": {"cubic_cell_side_angstrom": 12.002, "positions_angstrom": {"H": [[7.434, 4.685, 8.154], [3.634, 8.878, 7.608], [10.618, 0.363, 5.338], [7.071, 5.283, 11.716], [5.154, 4.232, 7.829], [8.649, 4.131, 4.088], [2.932, 5.876, 10.736], [6.942, 0.649, 3.192], [8.466, 0.172, 6.872], [5.643, 8.451, 3.257], [5.862, 4.649, 5.725], [7.049, 0.046, 9.558], [2.596, 3.468, 11.309], [5.72, 2.02, 2.116], [9.294, 0.59, 1.799], [8.395, 2.251, 7.118], [5.239, 6.563, 11.164], [3.689, 4.238, 5.285], [9.531, 10.735, 2.312], [7.289, 1.586, 5.03], [5.941, 2.238, 8.95], [6.304, 9.867, 8.932], [6.085, 2.102, 7.013]], "N": [[8.647, 7.973, 5.25], [8.278, 8.493, 2.592], [9.777, 6.189, 3.185], [5.351, 6.388, 1.651], [6.328, 3.961, 5.148], [4.143, 6.545, 4.072], [7.033, 6.3, 3.855], [4.94, 3.961, 0.106], [4.2, 4.07, 2.753], [6.869, 4.145, 2.243], [4.209, 1.468, 10.74], [4.062, 10.829, 9.829], [3.378, 1.872, 1.299]], "Si": [[5.196, 7.473, 0.333], [9.309, 5.909, 10.055], [5.285, 7.105, 8.845], [11.362, 10.174, 9.619], [7.517, 2.695, 1.636], [2.757, 10.865, 0.81], [0.414, 2.88, 5.261], [11.187, 11.16, 0.683], [3.469, 7.633, 5.259], [5.574, 6.989, 3.248], [6.804, 8.672, 9.652], [8.481, 10.115, 3.189], [9.627, 2.601, 7.863], [0.125, 8.313, 2.768], [0.895, 1.492, 11.288], [4.885, 8.331, 6.936], [5.822, 10.492, 6.681], [2.281, 1.556, 5.984], [10.711, 6.199, 6.342], [8.472, 7.226, 3.712], [1.054, 4.821, 4.053], [6.503, 11.291, 2.81], [10.85, 8.862, 0.825], [2.416, 5.036, 7.775], [3.106, 6.509, 9.392], [9.246, 1.719, 2.767], [3.214, 8.628, 0.282], [0.967, 2.312, 9.188], [3.436, 4.959, 4.008], [10.986, 1.306, 4.238], [0.205, 5.561, 0.581], [3.751, 2.717, 11.831], [8.152, 10.737, 7.066], [2.868, 2.744, 7.869], [9.21, 9.614, 5.352], [11.283, 6.452, 4.057], [10.085, 0.134, 10.782], [5.32, 4.691, 1.613], [10.018, 5.475, 1.608], [4.302, 2.334, 2.656], [0.121, 11.082, 7.599], [11.984, 8.176, 10.797], [6.281, 11.323, 0.425], [9.079, 9.912, 9.095], [8.44, 6.174, 0.131], [6.089, 4.965, 8.713], [2.88, 9.933, 4.9], [0.966, 11.188, 11.197], [0.84, 10.222, 3.854], [1.725, 6.362, 6.002], [11.548, 5.938, 10.383], [4.189, 1.319, 4.679], [8.562, 8.322, 0.886], [8.683, 7.674, 8.621], [6.189, 4.12, 10.906], [7.755, 0.253, 10.858], [4.294, 11.502, 8.225], [1.575, 8.246, 9.033], [0.43, 4.514, 8.801], [0.723, 3.772, 1.959], [11.115, 0.948, 8.575], [6.716, 9.148, 11.878], [10.726, 2.365, 11.425], [11.191, 4.008, 6.917], [4.571, 1.683, 9.029], [1.649, 1.729, 1.455], [10.51, 3.219, 1.565], [2.342, 11.343, 6.847], [0.275, 0.146, 2.615], [1.25, 7.616, 0.867], [11.53, 9.761, 5.789], [7.275, 4.602, 3.884], [7.732, 2.521, 11.295], [6.107, 2.307, 5.555], [0.29, 7.853, 7.008], [4.871, 11.103, 4.528], [4.295, 11.806, 11.288], [9.352, 3.556, 9.952], [2.746, 9.817, 10.307], [8.454, 6.755, 6.522]]}}, "structure_relaxed_by_dft": {"cubic_cell_side_angstrom": 12.002, "positions_angstrom": {"H": [[7.358, 4.562, 8.122], [3.606, 8.897, 7.621], [10.626, 0.414, 5.332], [7.115, 5.406, 11.877], [5.033, 4.175, 8.032], [8.648, 4.1, 4.191], [2.854, 5.917, 10.786], [6.98, 0.688, 3.124], [8.461, 0.189, 6.808], [5.644, 8.458, 3.283], [5.743, 4.64, 5.696], [7.081, 0.21, 9.505], [2.686, 3.5, 11.208], [5.69, 1.985, 2.168], [9.318, 0.541, 1.729], [8.394, 2.214, 7.13], [5.147, 6.486, 11.188], [3.658, 4.251, 5.287], [9.578, 10.699, 2.403], [7.256, 1.607, 4.984], [5.962, 2.202, 8.917], [6.328, 9.849, 8.95], [6.069, 2.048, 7.013]], "N": [[8.62, 7.978, 5.243], [8.255, 8.488, 2.601], [9.753, 6.173, 3.205], [5.373, 6.359, 1.674], [6.3, 3.957, 5.194], [4.113, 6.55, 4.062], [7.017, 6.282, 3.876], [5.01, 3.944, 0.123], [4.253, 4.062, 2.784], [6.931, 4.123, 2.277], [4.25, 1.459, 10.723], [4.094, 10.823, 9.808], [3.368, 1.922, 1.281]], "Si": [[5.16, 7.407, 0.344], [9.26, 5.929, 9.991], [5.188, 7.046, 8.826], [11.415, 10.218, 9.584], [7.967, 3.022, 1.51], [2.781, 10.864, 0.756], [0.396, 2.927, 5.238], [11.202, 11.225, 0.675], [3.459, 7.65, 5.257], [5.563, 6.985, 3.267], [6.65, 8.579, 9.651], [8.474, 10.112, 3.215], [9.612, 2.601, 7.879], [0.074, 8.305, 2.759], [0.904, 1.51, 11.243], [4.864, 8.327, 6.934], [5.839, 10.48, 6.664], [2.25, 1.555, 5.96], [10.658, 6.259, 6.407], [8.446, 7.22, 3.719], [1.044, 4.84, 3.994], [6.546, 11.32, 2.748], [10.816, 8.943, 0.822], [2.388, 5.062, 7.754], [3.016, 6.503, 9.415], [9.149, 1.569, 2.801], [3.218, 8.6, 0.335], [1.025, 2.345, 9.161], [3.406, 4.955, 3.994], [10.992, 1.319, 4.194], [0.156, 5.531, 0.56], [3.795, 2.725, 11.806], [8.164, 10.761, 7.084], [2.9, 2.767, 7.828], [9.204, 9.608, 5.376], [11.278, 6.425, 4.094], [10.172, 0.401, 10.84], [5.378, 4.657, 1.644], [9.986, 5.421, 1.649], [4.329, 2.323, 2.644], [0.13, 11.119, 7.553], [11.946, 8.168, 10.816], [6.383, 11.288, 0.343], [9.092, 10.026, 9.187], [8.492, 6.191, 0.102], [6.076, 4.926, 8.774], [2.894, 9.934, 4.853], [0.956, 11.196, 11.18], [0.839, 10.219, 3.835], [1.699, 6.432, 6.017], [11.502, 5.926, 10.369], [4.147, 1.311, 4.657], [8.56, 8.333, 0.898], [8.609, 7.777, 8.677], [6.302, 4.054, 10.973], [7.963, 11.719, 10.62], [4.301, 11.488, 8.188], [1.534, 8.303, 9.041], [0.42, 4.525, 8.792], [0.703, 3.751, 1.954], [11.176, 0.982, 8.582], [6.671, 9.064, 11.878], [10.778, 2.549, 11.422], [11.149, 4.036, 6.906], [4.583, 1.658, 8.998], [1.647, 1.733, 1.406], [10.49, 3.127, 1.63], [2.357, 11.327, 6.806], [0.297, 0.148, 2.601], [1.232, 7.591, 0.876], [11.519, 9.775, 5.771], [7.276, 4.583, 3.947], [7.724, 2.358, 11.276], [6.066, 2.295, 5.555], [0.285, 7.897, 7.038], [4.894, 11.107, 4.483], [4.379, 11.792, 11.269], [9.253, 3.567, 9.969], [2.812, 9.785, 10.353], [8.385, 6.801, 6.579]]}}, "run_times": ["melt and quenches on learned NEPs in LAMMPS, and an anneal on PET-MAD-S 1.6, 6 runs (116 atoms): 5,629 to 7,673 s each on 4 vCPUs (AMD EPYC).", "r²SCAN+rVV10 relaxation in VASP, 6 runs (116 atoms): 468 to 2,262 s each on 16 vCPUs (AMD EPYC, Intel Xeon).", "r²SCAN response to a field in VASP, 4 runs (116 atoms): 1,038 to 3,232 s each on 16 vCPUs (AMD EPYC, Intel Xeon).", "r²SCAN+rVV10 force constants in VASP, 4 runs (116 atoms): 594 to 1,148 s each on 16 vCPUs (AMD EPYC, Intel Xeon).", "r²SCAN+rVV10 elastic constants in VASP, 6 runs (116 atoms): 834 to 2,010 s each on 16 vCPUs (AMD EPYC, Intel Xeon).", "HSE06 levels in VASP, 4 runs (116 atoms): 101 to 311 s each on 16 vCPUs (AMD EPYC, Intel Xeon).", "r²SCAN optical spectrum in VASP, 4 runs (116 atoms): 474 to 820 s each on 16 vCPUs (AMD EPYC, Intel Xeon)."]}